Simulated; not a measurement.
{"formula": "NbSe2S", "space_group": "P2_1/m", "property": "electric field gradients and quadrupole couplings", "method": {"name": "r²SCAN+rVV10", "program": "dft", "known_error": "In our tests on 74 crystals, 83 quadrupole couplings of various elements lay typically 10% from the measured ones, and within 25% four times in five, though small ones can be far off."}, "notes": ["The gradients are for atoms at rest. Vzz is the tensor's principal value of largest size. A coupling is the size of eQVzz/h, for the isotope's tabulated quadrupole moment Q (Stone, IAEA, INDC(NDS)-0833, 2021). A site's number counts its element's sites in the structure's order."], "caution": "Some of these results are doubtful; see the notes after them.", "values": {"sites": {"Nb": {"Vzz_1e21_V_per_m2": 8.05, "asymmetry": 0.01, "Vzz_axis": "along a", "isotope": "93Nb", "quadrupole_coupling_size_MHz": 62.3, "highest_NQR_line_MHz": 10.4}, "Se1": {"Vzz_1e21_V_per_m2": 28.0, "asymmetry": 0.22}, "Se2": {"Vzz_1e21_V_per_m2": 28.0, "asymmetry": 0.22}, "S": {"Vzz_1e21_V_per_m2": 2.51, "asymmetry": 0.52, "isotope": "33S", "quadrupole_coupling_size_MHz": 4.22, "highest_NQR_line_MHz": 2.2}}}, "structure": {"cell": {"a": 5.168, "b": 3.43, "c": 9.28, "beta": 98.08}, "sites": [["Nb", "2e", 0.2116, 0.25, 0.3468], ["Se", "2e", 0.0735, 0.25, 0.8259], ["Se", "2e", 0.5913, 0.25, 0.8269], ["S", "2e", 0.7379, 0.25, 0.4521]], "relaxed_in": "r²SCAN+rVV10", "starting_structure": "a calculated one from the Open Quantum Materials Database"}, "ground_state": {"method": "r²SCAN+rVV10", "program": "dft", "energy_above_hull_meV_per_atom": 21, "magnetic_order": "none"}, "notes_on_the_results": {"notes": ["By Löwdin's projections, Nb's d orbitals hold 3.97 electrons, and dxy + dx²−y² − (dxz + dyz)/2 − dz² is +0.18, with z along the axis of Vzz. These counts move charge from anions to cations, so they compare only between sites with like neighbours, and to about 0.03 electron. A positive imbalance makes Vzz more positive, but uneven p orbitals, which aren't counted, often outweigh it.", "At Se1, Se2 and S, a coarser mesh of k-points may change the gradient by up to a quarter, or by 0.04 × 10²¹ V/m² where it is small."]}, "run_times": {"this_property": ["r²SCAN+rVV10 single point with electric field gradients, 2 runs (8 atoms): 15 s (1,200 k-points) and 29 s (2,520 k-points) on 16 vCPUs (AMD EPYC).", "r²SCAN+rVV10 single point (8 atoms, 560 k-points): 15 s on 16 vCPUs (AMD EPYC).", "Together these used 16 vCPU-minutes."]}}